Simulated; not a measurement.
{"formula": "C20H24", "space_group": "R-3", "property": "refractive index and optical absorption", "method": {"name": "r²SCAN+rVV10 by independent particles, moved to HSE06's gap, without excitons, local fields, phonons or spin–orbit coupling", "program": "dft", "known_error": "In our tests on three crystals of molecules or rare-gas atoms the refractive index was 6 to 9% too high, partly because their relaxed cells are denser than the measured ones."}, "notes": ["The onsets rest on HSE06's gap, which is too narrow in such crystals, and leave out excitons, which lower a real edge and so take back much of that error, or reverse it. In our two tests, that gap lay 0.3 and 0.4 eV above the measured edge of absorption.", "Coordinates of k are in the reciprocal axes of the conventional cell.", "The remaining notes are on the crystal's structure and ground state.", "In a crystal of molecules, the gap in r²SCAN+rVV10 was typically 35 to 45% narrower than by G₀W₀ in our tests."], "values": {"refractive_index_at_long_wavelengths": 1.73, "electronic_permittivity": 2.99, "refractive_index_at_589_nm": 1.77, "refractive_index_at_589_nm_by_polarisation": {"across c": 1.75, "along c": 1.8}, "birefringence_at_long_wavelengths": 0.049, "birefringence_at_589_nm": 0.055, "abbe_number": 26, "onset_of_direct_absorption_at_1_per_μm_eV": 5.4, "onset_above_band_gap_eV": 0.02, "onset_of_direct_absorption_at_10_per_μm_eV": 5.55, "direct_absorption_at_589_nm_per_μm": 0, "efficiency_of_an_ideal_solar_cell_0.5_μm_thick_by_direct_absorption_percent": 0.0}, "structure": {"cell": {"a": 15.611, "c": 5.456}, "sites": [["C", "6c", 0, 0, 0.1393], ["C", "18f", 0.0034, 0.4518, 0.289], ["C", "18f", 0.0728, 0.5979, 0.5426], ["C", "18f", 0.076, 0.5495, 0.3315], ["H", "18f", 0.0058, 0.414, 0.1248], ["H", "18f", -0.0074, 0.7885, 0.9104], ["H", "18f", 0.0245, 0.9505, 0.2114], ["H", "18f", 0.0785, 0.8801, 0.5321]], "relaxed_in": "r²SCAN+rVV10", "starting_structure": "a measured one from the Crystallography Open Database"}, "ground_state": {"method": "r²SCAN+rVV10", "program": "dft", "energy_above_hull_meV_per_atom": 116, "magnetic_order": "none"}, "notes_on_the_results": {"notes": ["Every transition is moved up by 0.76 eV, which makes the least direct gap 5.40 eV, as in HSE06. The band gap in HSE06 is 5.38 eV, and without phonons nothing is absorbed between the two.", "The transition across r²SCAN+rVV10's least direct gap, at the zone-boundary point k = (0, 1, 0.5), is allowed: its Kane energy 2|p|²/m is 1.95 eV, as a mean over polarisations (0.22 across c and 5.4 along c). That is summed over the 3 transitions within about 0.03 eV of the lowest.", "Some polarisation reaches 1 per μm at 5.40 eV, and at 5.52 eV all of them do, a spread of 0.11 eV. By axis, it is first reached at 5.52 eV across c and 5.40 eV along c.", "Up to 12 eV, the mean ε₂, smoothed by 0.1 eV, has peaks of 9.0 at 5.9 eV, 0.63 at 7.8 eV and 2.2 at 10.4 eV.", "The remaining notes are on the crystal's structure and ground state.", "Its volume ends 7% smaller than in the measured structure from which it began. The calculation leaves out thermal and zero-point expansion."]}, "run_times": {"this_property": ["HSE06 single point (44 atoms, 16 k-points): 10 s on 16 vCPUs (Intel Xeon).", "r²SCAN+rVV10 single point with independent-particle optics (44 atoms, 54 k-points, 151 bands, k·p interpolation between the k-points): 15 s on 16 vCPUs (AMD EPYC).", "r²SCAN+rVV10 single point with independent-particle optics (44 atoms, 54 k-points, 1 k-point for the optics, 69 empty bands): 23 s on 16 vCPUs (Intel Xeon).", "Together these used 13 vCPU-minutes."]}}